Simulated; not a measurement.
{"formula": "BaSr3Ni2", "space_group": "C2/m", "property": "electric field gradients and quadrupole couplings", "method": {"name": "r²SCAN+rVV10", "program": "our DFT code", "known_error": "In our tests on 74 crystals, none a known magnet or with a U, 83 quadrupole couplings lay typically 10% from the measured ones, but small ones can be far off, and in four salts with nearly degenerate d orbitals Fe's Mössbauer splittings were mostly 1.6 to 3 times too large."}, "notes": ["The gradients are for atoms at rest. Vzz is the tensor's principal value of largest size. A coupling is the size of eQVzz/h, for the isotope's tabulated quadrupole moment Q (Stone, IAEA, INDC(NDS)-0833, 2021). A site's number counts its element's sites in the structure's order."], "caution": "Some of these results are doubtful; see the notes after them.", "structure": {"cell": {"a": 19.071, "b": 4.202, "c": 14.015, "beta": 125.28}, "sites": [["Ba", "4i", 0.16, 0, 0.2642], ["Sr", "4i", 0.1584, 0, 0.768], ["Sr", "4i", 0.4062, 0, 0.0501], ["Sr", "4i", 0.4084, 0, 0.5464], ["Ni", "4i", 0.2399, 0, 0.5219], ["Ni", "4i", 0.2417, 0, 0.0244]], "relaxed_in": "r²SCAN+rVV10", "starting_structure": "a calculated one from the Alexandria database"}, "values": {"sites": {"Ba": {"Vzz_1e21_V_per_m2": -6.45, "asymmetry": 0.44, "isotope": "137Ba", "quadrupole_coupling_size_MHz": 36.8, "highest_NQR_line_MHz": 19.0}, "Sr1": {"Vzz_1e21_V_per_m2": -4.28, "asymmetry": 0.89, "isotope": "87Sr", "quadrupole_coupling_size_MHz": 31.6, "highest_NQR_line_MHz": 4.91}, "Sr2": {"Vzz_1e21_V_per_m2": -5.03, "asymmetry": 0.58, "isotope": "87Sr", "quadrupole_coupling_size_MHz": 37.1, "highest_NQR_line_MHz": 6.02}, "Sr3": {"Vzz_1e21_V_per_m2": -4.39, "asymmetry": 0.63, "isotope": "87Sr", "quadrupole_coupling_size_MHz": 32.3, "highest_NQR_line_MHz": 5.21}, "Ni1": {"Vzz_1e21_V_per_m2": -1.65, "asymmetry": 0.6, "isotope": "61Ni", "quadrupole_coupling_size_MHz": 6.46, "highest_NQR_line_MHz": 3.42}, "Ni2": {"Vzz_1e21_V_per_m2": -1.8, "asymmetry": 0.21, "isotope": "61Ni", "quadrupole_coupling_size_MHz": 7.06, "highest_NQR_line_MHz": 3.56}}}, "ground_state": {"method": "r²SCAN+rVV10", "program": "our DFT code", "energy_above_hull_meV_per_atom": 51, "magnetic_order": "ferrimagnetic", "kind_of_order_is_decided_in_this_method": false}, "notes_on_the_results": {"notes": ["The gradient at Ni1 and Ni2 is less sure than the known error says. In our repeats of gradients over 0.3 × 10²¹ V/m² that passed our other checks, our DFT code's and VASP's sizes differed by over a quarter at 17 of 48 sites of Ni and 12 of 44 of Ir, against 4% of all others.", "At Sr1, Sr2, Sr3, Ni1 and Ni2, a coarser mesh of k-points may change the gradient by up to a quarter, or by 0.04 × 10²¹ V/m² where it is small.", "The gradients are those of the magnetic state, whose order, uneven filling of the orbitals or slight distortion can give a site a gradient or an asymmetry that the structure's symmetry forbids. Where it makes a site's atoms differ, the largest is given. Vzz runs from −6.45 to −5.82 at Ba, from −4.28 to +4.21 at Sr1, from −5.03 to −4.79 at Sr2, from −1.65 to +1.48 at Ni1 and from −1.80 to −1.40 at Ni2. An NQR line leaves out the hyperfine field of that order, which would split it.", "Where the asymmetry is near 1, Vzz's sign and axis say little.", "The remaining notes are on the crystal's structure and ground state.", "DFT often gives a metal weak moments that the real one lacks, so this one's may not be real.", "In its magnetic order, a distortion shifts atoms by up to 0.01 Å, which is averaged out in the structure that is given."]}, "run_times": {"this_property": ["Our DFT code, r²SCAN+rVV10 single point with electric field gradients, with its SCF unconverged, 4 runs (24 atoms, spin-polarised): from 10 min (108 k-points) to 44 min (200 k-points) on 16 vCPUs (AMD EPYC), summing to 1.7 h.", "Our DFT code, r²SCAN+rVV10 single point with electric field gradients, 2 runs (24 atoms, spin-polarised): 40 min (108 k-points) and 65 min (200 k-points) on 32 vCPUs.", "Together these used 83 vCPU-hours."]}}